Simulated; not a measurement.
{"formula": "Zn2Sn2Sb3P", "space_group": "C2", "property": "surface energy and band edges", "of": {"face": "(0 0 1)", "terminations": ["Sb, with Zn at 0.88 Å beneath it as cut", "Zn, with Sb at 0.31 Å beneath it as cut"]}, "method": {"name": "r²SCAN+rVV10 on a slab, with HSE06 for the band edges that are marked so", "program": "dft", "known_error": "We haven't tested such a face's values against measurement."}, "notes": ["The surface stress is rough: in our test on one face of a metal, it went from 0.8 to 1.9 N/m with the mesh and the thickness.", "The cut breaks 7.2 Zn–Sb (2.63 to 2.66 Å) and 2.4 Sn–Sb (2.83 Å) bonds per nm², for the two new faces together.", "The slab's two sides differ, so its energy and stress are their means, and any pair of numbers is in the order of the terminations.", "The slab is bare and stoichiometric. A learned potential (PET-OMat) chose its cut and starting positions, from which r²SCAN+rVV10 relaxed it, with its middle held. A reconstruction may have been missed.", "The remaining notes are on the crystal's structure and ground state.", "The ground state's two gaps alone don't show whether spin–orbit coupling has inverted the bands.", "With spin–orbit coupling a gap in r²SCAN+rVV10 is usually too narrow, unless the bands are inverted, so it needn't be nearer the real one than the gap without."], "caution": "Some of these results are doubtful; see the notes after them.", "structure": {"cell": {"a": 13.663, "b": 6.126, "c": 6.108, "beta": 116.38}, "sites": [["Zn", "4c", 0.1148, 0, 0.8399], ["Sn", "4c", 0.1212, 0.4611, 0.3856], ["Sb", "2a", 0, 0.7525, 0], ["Sb", "4c", 0.2494, 0.7282, 0.7824], ["P", "2b", 0, 0.2131, 0.5]], "relaxed_in": "r²SCAN+rVV10", "starting_structure": "a calculated one from the Open Quantum Materials Database", "slab": {"atoms": 32, "thickness_A": 21.9, "surface_cell": {"a": 6.13, "b": 7.49, "gamma": 114.2}}}, "values": {"mean_surface_energy_J_per_m2": 0.7, "ionisation_energy_eV": null, "electron_affinity_eV": null, "mean_tensile_surface_stress_averaged_over_directions_N_per_m": 1.4, "outer_atoms_move_out_from_slab_middle_A": [{"Sb": -0.07}, {"Zn": -0.86}]}, "ground_state": {"method": "r²SCAN+rVV10", "program": "dft", "energy_above_hull_meV_per_atom": 21, "magnetic_order": "none"}, "notes_on_the_results": {"notes": ["Once relaxed, the slab seems to have an electric field inside, which tilts its levels from one face to the other. So its levels are unreliable, and aren't given as values.", "Relaxing moves Zn atoms by up to 1.0 Å, so the values are of a face that has rearranged, and may no longer end as it was cut.", "The slab has no gap, because its faces have states of their own or charge passes between them. Moments or a larger reconstruction could open a gap and lower the energy.", "The values leave out spin–orbit coupling, which takes the crystal's gap from 0.31 to 0.18 eV, and can move both band edges. If it inverts the bands, the real face may have states that cross the gap.", "Another cut of this face gives 0.66 J/m², as the mean of its two sides.", "Another cut of this face gives 0.66 J/m².", "The remaining notes are on the crystal's structure and ground state.", "In r²SCAN+rVV10, a gap as narrow as this crystal's is often half the real one, or less."]}, "run_times": {"this_property": ["The learned potential PET-OMat, first guess at the structure, which DFT may not use (8 atoms): 12 s on 4 vCPUs (Intel Xeon).", "The learned potential PET-OMat, screening and relaxations of candidate slabs, 4 runs (at most 128 atoms): from 47 s (1 face) to 3.1 min (15 faces) on 16 vCPUs, summing to 5.6 min.", "r²SCAN+rVV10 single point, 31 runs: from 19 s (16 atoms, 105 k-points) to 6.6 min (64 atoms, 40 k-points, cell with vacuum) on 16 vCPUs (AMD EPYC), summing to 53 min.", "r²SCAN+rVV10 single point, 2 runs (8 atoms, 140 k-points): 41 to 42 s each on 4 vCPUs (AMD EPYC).", "r²SCAN+rVV10 relaxation in a fixed cell, 12 runs (cell with vacuum): from 42 s (24 atoms, 12 k-points, 6 steps) to 4.8 min (64 atoms, 18 k-points, 7 steps) on 16 vCPUs (AMD EPYC), summing to 26 min.", "HSE06 single point with band energies (8 atoms, 75 k-points, bands at 2 k-points): 33 s on 16 vCPUs (AMD EPYC).", "r²SCAN+rVV10 single point with band energies (8 atoms, 75 k-points, bands at 1 k-point): 17 s on 4 vCPUs (AMD EPYC).", "r²SCAN+rVV10 single point with band energies, 3 runs (64 atoms, cell with vacuum): from 2.5 min (15 k-points, bands at 14 k-points) to 3.5 min (12 k-points, bands at 17 k-points) on 16 vCPUs (AMD EPYC), summing to 9.2 min.", "HSE06 single point, 2 runs (cell with vacuum): 15 min (24 atoms, 12 k-points) and 74 min (48 atoms, 6 k-points) on 16 vCPUs (AMD EPYC).", "HSE06 single point, 3 runs (48 atoms, cell with vacuum): from 39 min (6 k-points) to 62 min (8 k-points) on 32 vCPUs (AMD EPYC), summing to 2.6 h.", "Together these used 131 vCPU-hours.", "These runs were for 6 cuts of its faces together."]}}